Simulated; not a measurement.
{"defect": "interstitial H", "place": "0.7 Å into the amorphous SiO₂ from interface 2, the first interface of SiO₂ with Hf₀.₅Zr₀.₅O₂", "stack": "Hf₀.₅Zr₀.₅O₂/SiO₂ on Si(001)", "series": ["interstitial H in a stack of Hf₀.₅Zr₀.₅O₂/SiO₂ on Si(001), by its depth at interface 2, the first interface of SiO₂ with Hf₀.₅Zr₀.₅O₂"], "model": "The clean cell has 289 atoms and is 10.9 × 10.9 Å in the plane. It repeats 16 Å of Si, 6 Å of amorphous SiO₂, 10 Å of amorphous Hf₀.₅Zr₀.₅O₂ and 6 Å of amorphous SiO₂, with no vacuum. The cell is a periodic stack of 16 Å of Si(001), at its own r²SCAN lattice in the plane, and 10 Å of amorphous Hf₀.₅Zr₀.₅O₂, of about 7.5 g/cm³, with 6 Å of amorphous SiO₂ between them on each side. The channel's two faces have 24 Si–O and 4 Si–H bonds, and 2 Si–Si between their own atoms. The film has just enough oxygen to close every shell. The learned potentials NEP89 and PET-MAD melted the film and cooled it over about 160 ps, with restraints that kept the faces' chosen bonds, the layers and a small dipole, and kept it from crystallising. It was chosen from several such quenches for a clean gap and a weak field in the channel, in r²SCAN, as HfO₂/SiO₂ on Si(001), whose elements were then changed. r²SCAN made and undid 12 defects in it, to let it settle, and relaxed its atoms and its period. A real interface has many local structures, and this is only one model.", "method": "Plane-wave PAW DFT in our DFT code, with waves that fade out about a cutoff of 510 eV and end at 561, the one k-point (¼, ¼, ¼) and 0.01 eV of Gaussian smearing. The meta-GGA r²SCAN and the screened hybrid HSE06 each relaxed all the atoms, at a fixed lattice. The learned potential PET-MAD, which knows no charge, relaxed 78 starts near this site and proposed 30 forms. Rough neutral single points, and then the relaxed states' orbitals, suggested which charges could be stable with the Fermi level between about -1.6 and 2.7 eV on HSE06's scale below. No charge past ±4 was tried, nor past ±2 in a cell that differs from the clean one only by an O atom or an added H. r²SCAN relaxed the likeliest forms, and some that were built by rule, with the charge +1, 0 or −1. In each charge that it held, it also relaxed any new form among the lowest two that another learned potential found from those forms and 32 or more distortions. That search had two rounds, whose starts and forms are counted together, repeats included. The second had more and other distortions, and handed up to twice as many forms to r²SCAN. HSE06 relaxed the lowest of them and further starts, with the charge +1, 0 or −1. Each charge's lowest state was then solved again, in every functional, with a free spin and a search for lower electronic states. A charge counts only if it stays at the defect. Its periodic images are removed by this study's own solution of Komsa and Pasquarello's model, with a Gaussian charge and a fitted dipole between layers of calculated permittivity, lined up at the far atoms. As a check, HSE06 relaxed each state again in a cell of twice the area, without that search. A layer's band edges are calculated apart, in the same functional on a k-mesh, and lined up by the potential at its inner atoms. They are the bulk material's, and lack a thin layer's confinement, though a monolayer's are those of the lone sheet. A crystal's have r²SCAN's shift from spin–orbit coupling, which nothing else has, and a glass's lie in the tails of its bands. No energy has vibrations or temperature.", "known_errors": "Against 10 measured levels of dangling bonds at Si and SiC under SiO₂, HSE06 was 0.58 eV off on average (28% of the gap). That failed our check, as it did no better between like cases than predicting no change. On Si its +1/0 levels were on average 0.31 eV too low (28%), and its 0/−1 levels 0.13 eV too high (12%). On SiC those of a C adatom over a second-layer C, which may not be the measured centre, were 2.01 eV too high (62%). Against 46 measured levels of main-group defects in bulk crystals, placed in the middle of such stacks' channels, HSE06 gave a value for 43, and was 0.13 eV off on average (7% of the gap). That missed our marks, but beat predicting no change between like cases. Against 24 measured levels of transition metals placed likewise, HSE06 was 0.18 eV off on average (13% of the gap). That passed our check. Against 9 measured levels in insulators, which are less surely assigned, HSE06 gave a value for 7, and was 0.54 eV off on average (8% of the insulator's calculated gap), mostly too low. That missed our marks, but beat predicting no change between like cases. Against 36 measured valence offsets at insulators, HSE06 was 0.73 eV off on average (36% of their size), mostly too low. That missed our marks, but beat predicting no change between like cases. HSE06's isotropic hyperfine couplings were a median of 22% from 9 measured ones. That missed our marks, but beat predicting no change between like cases. This stack's HSE06 barrier for holes from Si into amorphous SiO₂, as a mean over its interfaces, is 0.60 eV (13%) under the median of 4 laboratories' measurements. This stack's HSE06 barrier for electrons from the valence edge of Si into amorphous SiO₂, as a mean over its interfaces, is 0.63 eV (15%) under the median of 2 laboratories' measurements. A 4×4 k-mesh moved r²SCAN's formation energies of seven defects by up to 0.03 eV (about 1%) in a stack on Si that is 12 Å wide, and a Si vacancy's by 0.18 eV (about 5%) in one of 11 Å. The search for forms had one round unless the method says two, and it can miss a lower one, above all in a glass. After one round, a harder search put some charge over 0.1 eV lower in r²SCAN in 18 of 70 random defects, by 0.55 eV on average (19% of those formation energies) and up to 1.3. After two, a third round did so in 8 of 50 others, by 0.47 eV on average (23% of those formation energies) and up to 1.0. A state with fewer than two unpaired electrons had our DFT code's light search for lower electronic states, and its standard one lowered none of 180 such states. In 139 defects, VASP's r²SCAN levels on the same structures differed by 0.02 eV on average (0.8% of the first layer's HSE06 gap).", "notes": ["In HSE06's charge 0 the H is no atom or hydride, but still a proton on an anion, and each electron beyond charge +1 lies on the stack's own atoms beside it.", "The defect may have further levels in its own layer's wider gap, since a charge whose orbital lies in the bands of Si can't be kept on it here.", "In charge −1 it lies 1.4 Å into the amorphous Hf₀.₅Zr₀.₅O₂ from interface 2, the first interface of SiO₂ with Hf₀.₅Zr₀.₅O₂.", "At a level outside the gap of Si, one of the two charges would in time give its carrier to those bands. It stays at the defect here, since this thin cell's gap is wider or its own atoms hold it."], "conventions": "Edges, levels and orbitals count from each functional's own valence edge of Si, where that layer comes nearest to the defect. A formation energy has the Fermi level there, and exchanges atoms with H₂ molecules. Atoms keep their numbers in the clean stack. The near atoms' places count from the defect's centre, with z across the layers. Each is at its periodic image nearest that, so a bond may cross the cell's edge. An IAO charge is an atom's charge in our DFT code's intrinsic atomic orbitals. A distortion includes any shift of whole layers against each other, which so small a cell can exaggerate.", "band_edges_eV": {"HSE06": {"Si": {"valence": 0.0, "conduction": 1.13}, "amorphous SiO₂": {"valence": -3.53, "conduction": 3.95}, "amorphous Hf₀.₅Zr₀.₅O₂": {"valence": -3.1, "conduction": 2.2}}, "HISS": {"Si": {"valence": 0.0, "conduction": 1.41}, "amorphous SiO₂": {"valence": -4.04, "conduction": 4.5}, "amorphous Hf₀.₅Zr₀.₅O₂": {"valence": -3.53, "conduction": 2.57}}, "TASK": {"Si": {"valence": 0.0, "conduction": 1.0}, "amorphous SiO₂": {"valence": -3.28, "conduction": 5.22}, "amorphous Hf₀.₅Zr₀.₅O₂": {"valence": -2.84, "conduction": 2.16}}, "r²SCAN": {"Si": {"valence": 0.0, "conduction": 0.76}, "amorphous SiO₂": {"valence": -2.93, "conduction": 3.43}, "amorphous Hf₀.₅Zr₀.₅O₂": {"valence": -2.63, "conduction": 1.59}}, "G₀W₀ from HSE06, in the bulk crystal, on HSE06's scale, with no like correction to the defect's levels": {"known_error": "G₀W₀'s edges aren't shown to be better than the hybrids'. It has no vertex terms or vibrations, its gap of Si is 1.41 eV, or 26% over the 1.12 measured at room temperature, and a start from r²SCAN made seven crystals' gaps 6 to 15% narrower.", "Si": {"valence": -0.55, "conduction": 0.86}}}, "lowest held charges as the Fermi level rises through the gap of Si": {"HSE06": ["+1", "−1"], "HISS": ["+1", "−1"], "TASK": ["+1", "−1"], "r²SCAN": ["+1", "−1"]}, "charge_transition_levels": [{"charges": "+1/0", "against Si": {"over the conduction edge": ["HSE06", "HISS", "TASK", "r²SCAN"]}, "in_HSE06": {"both_charges_can_be_the_lowest": false, "mass_weighted_distortion_angstrom_root_u": 13.5, "note": "The two charges differ in their bonds, so the distortion and any relaxation energy include that rebonding, which may have a barrier.", "from the edges of amorphous SiO₂, eV": {"over_valence": 5.14, "under_conduction": 2.34}, "from the edges of amorphous Hf₀.₅Zr₀.₅O₂, eV": {"over_valence": 4.71, "under_conduction": 0.59}, "eV in a cell of twice the area": 1.63}}, {"charges": "+1/−1", "eV": {"HSE06": 0.55, "HISS": 0.68, "TASK": 0.1, "r²SCAN": 0.21}, "against Si": {"in the gap": ["HSE06", "HISS", "TASK", "r²SCAN"]}, "in_HSE06": {"both_charges_can_be_the_lowest": true, "mass_weighted_distortion_angstrom_root_u": 12.1, "note": "The two charges differ in their bonds, so the distortion and any relaxation energy include that rebonding, which may have a barrier.", "from the edges of Si, eV": {"over_valence": 0.55, "under_conduction": 0.58}, "from the edges of amorphous SiO₂, eV": {"over_valence": 4.07, "under_conduction": 3.4}, "from the edges of amorphous Hf₀.₅Zr₀.₅O₂, eV": {"over_valence": 3.65, "under_conduction": 1.66}, "eV in a cell of twice the area": 0.56}}, {"charges": "0/−1", "against Si": {"under the valence edge": ["HSE06", "HISS", "TASK", "r²SCAN"]}, "in_HSE06": {"both_charges_can_be_the_lowest": false, "mass_weighted_distortion_angstrom_root_u": 9.8, "note": "The two charges differ in their bonds, so the distortion and any relaxation energy include that rebonding, which may have a barrier.", "from the edges of Si, eV": {"under_conduction": 1.64}, "from the edges of amorphous SiO₂, eV": {"over_valence": 3.01, "under_conduction": 4.46}, "from the edges of amorphous Hf₀.₅Zr₀.₅O₂, eV": {"over_valence": 2.59, "under_conduction": 2.72}, "eV in a cell of twice the area": -0.5}}], "charge_states": [{"charge": "+1", "in_HSE06": {"net_spin_moment_mu_B": 0, "atoms": [{"atom": "H290", "bonds_angstrom": {"O164": 0.967}, "iao_charge": 0.43}, {"atom": "Zr136", "bonds_angstrom": {"O226": 1.968, "O124": 2.006, "O167": 2.025, "O288": 2.1, "O238": 2.143}, "iao_charge_in_the_clean_stack": 1.62}, {"atom": "O165", "bonds_angstrom": {"Zr148": 2.07, "Zr274": 2.201, "Zr168": 2.208}, "bond_angles_degrees": [104.1, 108.3, 114.1], "iao_charge": -0.83, "iao_charge_in_the_clean_stack": -0.82}, {"atom": "Zr174", "bonds_angstrom": {"O193": 1.968, "O125": 2.017, "O172": 2.019, "O270": 2.046, "O279": 2.264}, "iao_charge": 1.64, "iao_charge_in_the_clean_stack": 1.64}, {"atom": "O263", "bonds_angstrom": {"Hf182": 2.055, "Zr274": 2.067, "Zr144": 2.113}, "bond_angles_degrees": [103.6, 111.9, 128.7], "iao_charge_in_the_clean_stack": -0.81}, {"atom": "Zr208", "bonds_angstrom": {"O277": 2.089, "O128": 2.098, "O286": 2.139, "O256": 2.147, "O125": 2.147, "O200": 2.277, "O173": 2.313}, "iao_charge": 1.62, "iao_charge_in_the_clean_stack": 1.59}, {"atom": "O273", "bonds_angstrom": {"Zr283": 1.985, "Zr274": 2.057}, "bond_angles_degrees": [103.9], "iao_charge": -0.79, "iao_charge_in_the_clean_stack": -0.83}, {"atom": "O215", "bonds_angstrom": {"Hf182": 1.929, "Hf239": 1.965}, "bond_angles_degrees": [143.6], "iao_charge": -0.73, "iao_charge_in_the_clean_stack": -0.76}], "new_bonds_angstrom": {"O121–Hf239": 2.71, "O164–H290": 0.97, "O165–Zr274": 2.2}, "broken_bonds_angstrom": {"Zr136–O165": 2.89, "Zr174–O263": 2.87, "Zr208–O273": 2.95, "O215–Zr274": 3.35, "Hf239–O273": 2.86}, "largest_move_of_a_host_atom_angstrom": {"within 5 Å": 0.63, "beyond": 0.58}, "included_correction_for_periodic_images_eV": -0.04, "near_atoms_angstrom": {"H290": [-0.21, -0.42, -0.23], "O164": [0.49, -1.04, 0.0], "O127": [-1.09, 1.59, 0.11], "O215": [-1.57, -0.89, 1.72], "O190": [1.47, 2.03, -0.2], "Si138": [1.21, -1.98, -1.2], "Si282": [0.02, 2.65, -0.52], "Hf182": [0.14, -1.62, 2.23], "O289": [1.45, -1.2, -2.55], "Si271": [-2.48, 1.89, 0.87], "O220": [0.1, 0.83, -3.17], "O195": [-0.55, 2.67], "O262": [2.64], "O130": [0.08, 2.54, 2.5], "O286": [-0.5, -3.33, 1.27], "O201": [0.35, -3.32, -1.43], "O132": [-3.61, 0.75, 0.82], "Hf239": [-3.44, -1.37], "O263": [-0.12, -0.56, 3.97], "Zr144": [1.08, 1.16, 3.69], "O125": [-0.25, -3.09, 3.67], "O273": [-2.74, -1.76, 4.06], "Zr274": [-1.88, -0.12, 4.96], "Zr208": [-1.81, -4.21, 2.71], "O256": [-3.65, -3.32, 2.04], "O173": [-2.13, -5.08, 0.59], "O277": [-0.43, 5.12, 2.78], "O200": [-2.98, 4.72, 2.7], "Zr174": [0.37, -2.88, 5.58], "O279": [-1.54, -1.82, 6.21], "O270": [2.22, -3.68, 5.25], "O238": [-2.62, 3.66, 5.23], "O128": [-2.69, -4.51, 4.6], "Zr168": [0.11, 2.37, 6.59], "O172": [0.96, -1.44, 6.87], "O165": [-1.39, 6.91], "Zr283": [-3.37, -2.86, 5.58], "O193": [0.11, -4.67, 6.35], "Zr148": [-0.69, -0.82, 8.03], "O167": [-4.11, 7.09], "Zr136": [-3.14, 3.05, 7.22], "O288": [-1.2, 3.77, 7.59], "O124": [-4.52, 4.42, 6.74], "O226": [-3.42, 2.58, 9.11]}}, "change of HSE06's formation energy in a cell of twice the area, eV": -0.01, "higher_forms_without_the_electronic_search": {"HSE06": [{"eV_higher": 0.04, "net_spin_moment_mu_B": 0, "new_bonds_angstrom": {"O121–Hf239": 2.74, "O164–H290": 0.98, "O165–Zr274": 2.2}, "broken_bonds_angstrom": {"Zr136–O165": 2.9, "Zr208–O273": 2.92, "O215–Zr274": 3.23, "Hf239–O273": 2.87}}], "r²SCAN": [{"eV_higher": 0.14, "net_spin_moment_mu_B": 0, "new_bonds_angstrom": {"O190–H290": 0.99}}, {"eV_higher": 0.3, "net_spin_moment_mu_B": 0, "new_bonds_angstrom": {"O143–Si282": 1.63, "O190–Zr230": 2.32, "O190–H290": 0.97, "O215–Si271": 1.66}, "broken_bonds_angstrom": {"Zr136–O165": 2.93, "O143–Si271": 2.82, "O190–Si282": 3.14, "O215–Zr274": 3.07}}, {"net_spin_moment_mu_B": 0, "new_bonds_angstrom": {"O127–H290": 1.03}}]}}, {"charge": "0", "in_HSE06": {"net_spin_moment_mu_B": 1, "atoms": [{"atom": "H290", "bonds_angstrom": {"O164": 0.975}, "iao_charge": 0.41}, {"atom": "Hf140", "bonds_angstrom": {"O201": 1.956, "O252": 2.03, "O173": 2.05, "O286": 2.176, "O139": 2.277, "O277": 2.828}, "iao_charge": 1.42}, {"atom": "Hf182", "bonds_angstrom": {"O215": 2.037, "O125": 2.055, "O263": 2.125, "O286": 2.132, "O195": 2.163, "O164": 2.305}, "iao_charge": 1.43, "iao_charge_in_the_clean_stack": 1.55}], "new_bonds_angstrom": {"O164–H290": 0.97, "Hf239–O286": 2.26}, "largest_move_of_a_host_atom_angstrom": {"within 5 Å": 0.54, "beyond": 0.19}, "hirshfeld_spins": {"Hf140": 0.41, "Hf182": 0.28}, "hyperfine_couplings_MHz": [{"atom": "Hf140", "isotope": "Hf-177", "isotropic": 255.3, "principal_values": [247.3, 257.5, 261.0]}, {"atom": "Hf182", "isotope": "Hf-177", "isotropic": 125.0, "principal_values": [110.6, 115.5, 148.9]}, {"atom": "O252", "isotope": "O-17", "isotropic": -30.5, "principal_values": [-40.6, -25.7, -25.3]}, {"atom": "O286", "isotope": "O-17", "isotropic": -18.5, "principal_values": [-30.5, -12.6, -12.4]}], "included_correction_for_periodic_images_eV": 0.0, "near_atoms_angstrom": {"H290": [0.0, 0.0, 0.0], "O164": [0.38, -0.88, 0.15], "O127": [-1.01, 1.67, 0.14], "Si138": [1.05, -1.81, -1.08], "O190": [2.15, -0.22], "O215": [-1.44, -0.45, 2.38], "Si282": [0.03, 2.8, -0.5], "Hf182": [0.19, -1.67, 2.31], "O289": [1.15, -1.0, -2.44], "Si271": [-2.41, 1.9, 0.92], "O195": [2.01, -0.53, 2.61], "O201": [0.16, -3.14, -1.21], "O262": [2.55, -2.11, -0.61], "O286": [-2.8, 1.33], "O220": [0.13, 1.07, -3.4], "O132": [-3.43, 0.67, 0.87], "O130": [0.13, 2.57, 2.52], "O139": [-0.03, 4.25, 0.21], "O263": [0.25, -0.85, 4.27], "Hf140": [-0.31, -4.38, 0.23], "O125": [-0.17, -3.23, 3.6], "O252": [1.62, -4.87, 0.65], "O173": [-2.18, -5.04, 0.75], "O277": [5.18, 2.73]}}, "change of HSE06's formation energy in a cell of twice the area, eV": 0.0, "higher_forms_without_the_electronic_search": {"r²SCAN": [{"eV_higher": 0.98, "net_spin_moment_mu_B": 1}]}}, {"charge": "−1", "formation_energy_eV": {"HSE06": 0.81, "HISS": 0.9, "r²SCAN": 0.53}, "in_HSE06": {"net_spin_moment_mu_B": 0, "atoms": [{"atom": "H290", "bonds_angstrom": {"Hf182": 1.897, "Zr144": 1.905}, "bond_angles_degrees": [109.4], "iao_charge": -0.21}, {"atom": "Hf239", "bonds_angstrom": {"O231": 1.976, "O241": 1.979, "O215": 2.014, "O256": 2.089, "O132": 2.169, "O121": 2.78}, "iao_charge": 1.62, "iao_charge_in_the_clean_stack": 1.62}, {"atom": "O273", "bonds_angstrom": {"Zr283": 1.987, "Zr274": 2.142, "Zr208": 2.2}, "bond_angles_degrees": [105.0, 106.3, 134.7], "iao_charge": -0.78, "iao_charge_in_the_clean_stack": -0.83}], "new_bonds_angstrom": {"O121–Hf239": 2.78, "Zr144–H290": 1.91, "Hf182–H290": 1.9}, "broken_bonds_angstrom": {"Hf239–O273": 2.95}, "largest_move_of_a_host_atom_angstrom": {"within 5 Å": 0.33, "beyond": 0.22}, "localised_orbitals": [{"eV": -2.48, "spin": "both", "filling": 1.0, "share_on_the_near_atoms": 0.79, "largest_shares": {"H290": 0.35, "O215": 0.14, "O195": 0.07}}], "included_correction_for_periodic_images_eV": -0.13, "near_atoms_angstrom": {"O164": [0.71, -1.25, 0.25], "O127": [-1.08, 0.1], "H290": [0.15, 0.38, 2.11], "O190": [2.05, -0.26], "Si138": [1.22, -1.97, -1.08], "Hf182": [0.24, -1.52], "Si282": [0.03, 2.71], "O289": [1.22, -1.06, -2.41], "O215": [-1.72, -0.8, 2.28], "Si271": [-2.49, 1.89, 0.84], "O286": [-0.87, -3.16, 1.27], "O220": [0.11, 0.98, -3.42], "O195": [2.15, -0.68, 2.8], "O201": [0.35, -3.31, -1.38], "O130": [0.12, 2.63, 2.5], "O132": [-3.53, 0.68, 0.74], "O262": [2.81, -2.26, -0.82], "Hf239": [-3.35, -1.41, 1.27], "Zr144": [1.11, 1.1, 3.6], "O241": [-3.39, -1.89, -0.65], "Zr274": [-1.84, -0.35, 4.4], "O273": [-2.62, -2.31, 3.99], "Zr208": [-1.88, -4.07, 2.91], "O231": [-4.72, -0.62, 2.45], "O256": [-3.69, -3.36, 1.95], "O121": [4.88, 0.97], "Zr283": [-3.31, -2.97, 5.73]}}, "change of HSE06's formation energy in a cell of twice the area, eV": 0.01, "higher_forms_without_the_electronic_search": {"HSE06": [{"eV_higher": 0.09, "net_spin_moment_mu_B": 0, "new_bonds_angstrom": {"Zr144–H290": 1.93, "Hf182–H290": 1.97}, "broken_bonds_angstrom": {"Zr144–O195": 3.29}}], "r²SCAN": [{"eV_higher": 0.05, "net_spin_moment_mu_B": 0, "new_bonds_angstrom": {"Zr144–H290": 1.93, "Hf182–H290": 1.97}, "broken_bonds_angstrom": {"Zr144–O195": 3.32}}, {"eV_higher": 0.88, "net_spin_moment_mu_B": 0, "new_bonds_angstrom": {"O121–Hf239": 2.36, "O163–Si189": 1.74, "Si189–H290": 1.56, "Hf253–H290": 2.08}, "broken_bonds_angstrom": {"O173–Zr208": 2.85, "Si189–O259": 2.88, "Hf239–O273": 2.91}}, {"eV_higher": 1.26, "net_spin_moment_mu_B": 0, "new_bonds_angstrom": {"O190–Zr230": 2.21, "Si282–H290": 1.5}}, {"net_spin_moment_mu_B": 0, "new_bonds_angstrom": {"Hf239–H290": 1.83}, "broken_bonds_angstrom": {"Hf239–O273": 2.88}}, {"eV_higher": 1.47, "net_spin_moment_mu_B": 0, "new_bonds_angstrom": {"Si189–H290": 1.57, "Zr260–H290": 2.3}}, {"eV_higher": 1.52, "net_spin_moment_mu_B": 0, "new_bonds_angstrom": {"Zr230–H290": 1.87, "Zr260–H290": 1.92}}]}}], "agreement_of_the_functionals": {"formation_energies_of_one_sign": "2 of 3"}, "run_times": ["r²SCAN relaxation in our DFT code, 29 runs (289 to 290 atoms): 153 to 1,834 s each on 16 vCPUs (AMD EPYC, AMD EPYC 9755, Intel Xeon).", "search of the defect's forms with the learned potential PET-MAD, 2 runs (290 atoms): 323 to 485 s each on 16 vCPUs (Intel Xeon).", "r²SCAN single point with a search for lower states in our DFT code, 4 runs (289 to 290 atoms): 189 to 396 s each on 32 vCPUs (AMD EPYC, Intel Xeon).", "r²SCAN rough single points on the proposed forms in our DFT code, 5 runs (290 atoms): 175 to 239 s each on 16 vCPUs (AMD EPYC, Intel Xeon).", "r²SCAN relaxation in our DFT code, 2 runs (290 atoms): 28 to 29 s each on one H100.", "relaxations with a learned potential, and not DFT, 6 runs (290 atoms): 9 to 21 s each on one shared H100.", "HSE06 relaxation in our DFT code (289 atoms): 484 s on 32 vCPUs (AMD EPYC).", "HSE06 single point with a search for lower states in our DFT code, 5 runs (289 to 290 atoms): 1,316 to 8,123 s each on 32 vCPUs (AMD EPYC).", "HSE06 relaxation in our DFT code, 8 runs (290 to 579 atoms): 26 to 205 s each on one H100.", "HISS single point with a search for lower states in our DFT code, 4 runs (289 to 290 atoms): 1,552 to 3,856 s each on 32 vCPUs (AMD EPYC, Intel Xeon).", "TASK single point with a search for lower states in our DFT code, 4 runs (289 to 290 atoms): 173 to 454 s each on 32 vCPUs (AMD EPYC, Intel Xeon).", "HSE06 relaxation in our DFT code (578 atoms): 70 s on one H200."]}